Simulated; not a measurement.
{"subject": "A step of wet etching: the Si–H bond of Si(OSiH₃)₃–H, attacked in water by H₃PO₄, with 3 further water molecules", "context": "The cluster is a free molecule that stands for one site of silicon's native oxide, with no lattice to hold it. The etchant is met in hot phosphoric acid. Clusters and etchants are crossed systematically, so this needn't be a workable etch, and one step's rate isn't a film's etch rate.", "cluster_smiles": "[SiH3]O[Si:1](O[SiH3])(O[SiH3])[H:2]", "etchant_smiles": "[OH:3]P(O)(O)=O", "numbered_atoms": "1 is the centre, 2 leaves it, and 3 or an atom like it attacks. Protons on N, O, S and halogens are free to move, so the names are of the starting forms.", "total_charge": 0, "method": {"search": "A learned potential (OrbMol-v2), with a correction for the solvent that we fitted to DFT, searched at random for the complexes, intermediates and saddles, with protons passing directly or by way of the other molecules. It kept only paths on which the named etchant breaks the named bond, though a water may bind the centre too, and which leave the cluster's other bonds whole. So an attack by another of the molecules, on another bond or on a capping group may be faster. Most of that search ran on a quicker network that we taught to copy the potential, which then refined the lowest. All structures are closed shells, so no path by way of radicals, or of the solid's own electrons and holes, was searched.", "structures_and_vibrations": "B3LYP-D4 in PySCF, in a C-PCM continuum of water with SMD's radii (but at least 2 Å for metals), then converged the lowest candidates, followed each saddle downhill to both its ends by relaxations in short steps, and gave the vibrations, by differences of its forces. Its basis is def2-SVP on H to F, and def2-TZVP on heavier atoms without the main groups' f functions, with diffuse functions on N, chalcogens and halogens. Every structure, vibration and energy here is from DFT or beyond. ", "energies": "Final energies are single points by PySCF, in the def2-TZVPD basis with density fitting, in SMD's continuum of water at 25 °C, with SMD18's radii for Br and I and at least 2 Å for each metal. Elements past Kr have def2's scalar-relativistic core potentials, and there is no other relativity, no spin–orbit coupling and no counterpoise correction. The second continuum is C-PCM, with 1.2 times the van der Waals radii (1.32 Å for H, and at least 2.4 Å for metals) and no surface tensions. The values in a vacuum are on the same structures. There most ions with two or more negative charges don't bind their last electrons, which only the basis holds in. CCSD(T) is a composite estimate of its basis limit in a vacuum, with ωB97M-V's solvation energy added: Hartree–Fock in quadruple zeta, MP2's correlation extrapolated from triple and quadruple zeta (both by PySCF), and Psi4's DLPNO-CCSD(T) less its local MP2 in triple zeta, with its normal cut-offs, but for a tight one on pairs and looser ones on triples. The bases are jun-cc-pV(n+d)Z for H, B to F and Al to Cl, cc-pwCVnZ for the d block, and aug-cc-pwCVnZ less its highest diffuse shell for the heavier p block, with core potentials from Cu on. The d block's outer cores and the heavier p block's d shells are correlated, and other cores are frozen. On 14 small reactions of ours, the local approximation was 0.014 eV (0.6% of their mean size) from canonical CCSD(T) on average, and at most 0.04 eV (3%), and bound every complex a little too weakly.", "charges_and_bond_orders": "Charges, Wiberg's bond orders (both in intrinsic atomic orbitals) and frontier levels are ωB97M-V's in SMD. Atoms are numbered by their lines in that point's own structure, and angles are in degrees.", "free_energies": "A free energy adds to each method's energy the zero-point and thermal terms of a rigid rotor and harmonic oscillator, with Grimme's free-rotor entropy for soft modes, at 1 mol/L. Each state is the lowest arrangement that was found for it, with no symmetry number or entropy of conformers, so values are for one bond. Changes of conformer and of hydrogen bonds, the moves of protons away from an intermediate's centre or within the reactants' and products' complexes, and a metal's uptake of water are all taken to be fast.", "barriers_and_rates": "The barrier is the largest rise in free energy along the path, from the separate reactants, their complex, or any intermediate that is reached before that rise's top. B3LYP-D4, with estimated thermal terms, judges which minima off the path are so reached. But where such a minimum seemed deep enough to raise the barrier, and its way in lay within about 30 kJ/mol of that top, ωB97M-V at 25 °C settles it for all methods. Every method's barrier is along the path that is lowest by ωB97M-V, which needn't be its own lowest. Rates are Eyring's, with no tunnelling or recrossing. The continuum is that of pure water at 25 °C at every temperature, which is a rough stand-in for a hot or concentrated bath, and its own entropy is counted in the energy. Bringing molecules together costs a gas's entropy here, so a barrier from the separate reactants probably grows too fast with temperature, by roughly 15 kJ/mol in 100 K, and these rates give no reliable activation energy."}, "known_errors": "These calculations missed their check against measurements, in every method. On 31 measured rates of molecules in water, ωB97M-V's barriers are 13 kJ/mol (17%) off on average, which is over a hundredfold in rate. It orders 49 of 53 clearly different pairs of molecules' rates rightly, but its differences are about as far off as the measured ones are large. Against 19 etch rates of Si, Ge and their compounds, each taken as one site's barrier, it's 27 kJ/mol (30%) off, and orders only 16 of 21 clear pairs rightly, so it doesn't predict selectivities. Its 22 activation energies are 30 kJ/mol (51%) too low on average. No molecule tested an oxidation, fluoride's attack on Si, or any bond of Si or Ge but Si–O, and nothing tested HfO₂, ZrO₂, a low-k film or any III–V compound but AlN. For Si–Si and Si–H bonds, ωB97M-V's barriers are 4 kJ/mol (5%) off on average against five etch rates of silicon, in baths with no oxidant. In our own tests, three new searches in place of the one, with an earlier and less thorough way of following them up, moved 102 barriers by 4 kJ/mol (6%) on average, 13 of them by over 10, and by at most 26. Converging and vibrating the structures again in a triple-zeta basis on every atom moved 21 smaller cases' barriers by 1.2 kJ/mol (1.4%) on average, and by at most 4. The forces leave out the grid's response. Adding it, on a finer grid, moved 34 structures' free energies by 0.3 kJ/mol on average (0.4% of a typical barrier), and by at most 3.", "separate_reactants": {"about": "The zero of every level is the cluster alone at 1 mol/L, and the etchant together with its waters at 1 mol/L, each in the continuum.", "cluster": {"centre": "Si3", "centre's_charge": 1.69, "centre's_neighbours": [{"atoms": "Si3–H11", "group": "H, which leaves", "length_ang": 1.463, "bond_order": 0.85, "charge": -0.19}, {"atoms": "Si3–O2", "group": "O(Si)", "length_ang": 1.627, "bond_order": 0.73, "charge": -1.02, "hydrogen_bonds_accepted": 0, "angle_from_the_leaving_atom": 109}, {"atoms": "Si3–O4", "group": "O(Si)", "length_ang": 1.628, "bond_order": 0.73, "charge": -1.02, "hydrogen_bonds_accepted": 0, "angle_from_the_leaving_atom": 109}, {"atoms": "Si3–O6", "group": "O(Si)", "length_ang": 1.628, "bond_order": 0.73, "charge": -1.02, "hydrogen_bonds_accepted": 0, "angle_from_the_leaving_atom": 109}], "highest_filled_eV": -10.949, "lowest_empty_eV": 0.882}, "etchant_with_its_waters": {"molecules": "H₃PO₄ + 3 H₂O", "highest_filled_eV": -11.023, "imaginary_modes_counted_as_real_per_cm": ["14i"]}}, "mechanism": "associative: the centre takes a new group, and the bond breaks afterwards", "lowest_path_found": [{"point": "the reactants' complex", "molecules": "Si₄H₁₀O₃ + H₃PO₄ + 3 H₂O", "free_energy_at_25_C_kJ_per_mol": {"ωB97M-V": 36.9, "PBE0-D3(BJ)": 33.4, "r²SCAN-D4": 33.7, "LC-ωPBE-D3(BJ)": 35.1, "ωB97M-V in C-PCM": 39.5}, "energy_without_thermal_terms_by_ωB97M-V_kJ_per_mol": -33.2, "centre": "Si3", "centre's_charge": 1.68, "centre's_neighbours": [{"atoms": "Si3–H8", "group": "H, which leaves", "length_ang": 1.467, "bond_order": 0.84, "charge": -0.19}, {"atoms": "Si3–O2", "group": "O(Si)", "length_ang": 1.64, "bond_order": 0.71, "charge": -1.0, "hydrogen_bonds_accepted": 1, "angle_from_the_leaving_atom": 110}, {"atoms": "Si3–O4", "group": "O(Si)", "length_ang": 1.644, "bond_order": 0.7, "charge": -1.0, "hydrogen_bonds_accepted": 1, "angle_from_the_leaving_atom": 109}, {"atoms": "Si3–O6", "group": "O(Si)", "length_ang": 1.608, "bond_order": 0.78, "charge": -1.0, "hydrogen_bonds_accepted": 0, "angle_from_the_leaving_atom": 110}], "imaginary_modes_counted_as_real_per_cm": ["17i"]}, {"point": "saddle 1", "what": "Between the two ends of its descents, Si3–O13 forms and H33 moves from O11 to O16.", "unstable_mode_per_cm": "539i", "that_mode_mostly_changes": ["O11–H33", "O16–H33"], "free_energy_at_25_C_kJ_per_mol": {"ωB97M-V": 66.5, "PBE0-D3(BJ)": 60.7, "r²SCAN-D4": 55.7, "LC-ωPBE-D3(BJ)": 62.7, "ωB97M-V in C-PCM": 65.4}, "energy_without_thermal_terms_by_ωB97M-V_kJ_per_mol": -3.2, "centre": "Si3", "centre's_charge": 1.61, "centre's_neighbours": [{"atoms": "Si3–H8", "group": "H, which leaves", "length_ang": 1.47, "bond_order": 0.83, "charge": -0.21}, {"atoms": "Si3–O2", "group": "O(Si)", "length_ang": 1.729, "bond_order": 0.56, "charge": -1.02, "hydrogen_bonds_accepted": 0, "angle_from_the_leaving_atom": 95}, {"atoms": "Si3–O4", "group": "O(Si)", "length_ang": 1.673, "bond_order": 0.67, "charge": -0.99, "hydrogen_bonds_accepted": 1, "angle_from_the_leaving_atom": 122}, {"atoms": "Si3–O6", "group": "O(Si)", "length_ang": 1.681, "bond_order": 0.67, "charge": -0.99, "hydrogen_bonds_accepted": 1, "angle_from_the_leaving_atom": 122}, {"atoms": "Si3–O13", "group": "O(P)", "length_ang": 1.962, "bond_order": 0.37, "charge": -0.97, "hydrogen_bonds_accepted": 1, "angle_from_the_leaving_atom": 83}], "other_changing_bonds": [{"atoms": "O11–H33", "length_ang": 1.225, "bond_order": 0.4}, {"atoms": "O16–H33", "length_ang": 1.191, "bond_order": 0.43}]}, {"point": "intermediate 1", "what": "an adduct", "molecules": "Si₄H₁₃PO₇ + 3 H₂O", "free_energy_at_25_C_kJ_per_mol": {"ωB97M-V": 64.3, "PBE0-D3(BJ)": 61.5, "r²SCAN-D4": 58.5, "LC-ωPBE-D3(BJ)": 63.0, "ωB97M-V in C-PCM": 56.2}, "energy_without_thermal_terms_by_ωB97M-V_kJ_per_mol": -12.4, "centre": "Si3", "centre's_charge": 1.62, "centre's_neighbours": [{"atoms": "Si3–H8", "group": "H, which leaves", "length_ang": 1.47, "bond_order": 0.82, "charge": -0.22}, {"atoms": "Si3–O2", "group": "O(Si)", "length_ang": 1.734, "bond_order": 0.56, "charge": -1.02, "hydrogen_bonds_accepted": 0, "angle_from_the_leaving_atom": 95}, {"atoms": "Si3–O4", "group": "O(Si)", "length_ang": 1.678, "bond_order": 0.67, "charge": -0.99, "hydrogen_bonds_accepted": 1, "angle_from_the_leaving_atom": 121}, {"atoms": "Si3–O6", "group": "O(Si)", "length_ang": 1.685, "bond_order": 0.66, "charge": -0.99, "hydrogen_bonds_accepted": 1, "angle_from_the_leaving_atom": 123}, {"atoms": "Si3–O13", "group": "O(P)", "length_ang": 1.935, "bond_order": 0.39, "charge": -0.97, "hydrogen_bonds_accepted": 0, "angle_from_the_leaving_atom": 83}]}, {"point": "saddle 2", "what": "Between the two ends of its descents, Si3–H8 breaks and H26 moves from O13 to H8.", "unstable_mode_per_cm": "1033i", "that_mode_mostly_changes": ["O13–H26", "H8–H26"], "free_energy_at_25_C_kJ_per_mol": {"ωB97M-V": 113.4, "PBE0-D3(BJ)": 97.8, "r²SCAN-D4": 87.0, "LC-ωPBE-D3(BJ)": 106.2, "ωB97M-V in C-PCM": 115.7}, "energy_without_thermal_terms_by_ωB97M-V_kJ_per_mol": 44.0, "centre": "Si3", "centre's_charge": 1.77, "centre's_neighbours": [{"atoms": "Si3–H8", "group": "H, which leaves", "length_ang": 1.751, "bond_order": 0.37, "charge": -0.26}, {"atoms": "Si3–O2", "group": "O(Si)", "length_ang": 1.665, "bond_order": 0.67, "charge": -1.0, "hydrogen_bonds_accepted": 1, "angle_from_the_leaving_atom": 83}, {"atoms": "Si3–O4", "group": "O(Si)", "length_ang": 1.646, "bond_order": 0.7, "charge": -1.0, "hydrogen_bonds_accepted": 0, "angle_from_the_leaving_atom": 86}, {"atoms": "Si3–O6", "group": "O(Si)", "length_ang": 1.707, "bond_order": 0.59, "charge": -1.0, "hydrogen_bonds_accepted": 1, "angle_from_the_leaving_atom": 178}, {"atoms": "Si3–O9", "group": "O(P)", "length_ang": 1.685, "bond_order": 0.64, "charge": -0.96, "hydrogen_bonds_accepted": 0, "angle_from_the_leaving_atom": 88}], "other_changing_bonds": [{"atoms": "H8–H26", "length_ang": 1.01, "bond_order": 0.37}, {"atoms": "O13–H26", "length_ang": 1.211, "bond_order": 0.42}]}, {"point": "the products' complex", "molecules": "Si₄H₁₁PO₇ + H₂ + 3 H₂O", "free_energy_at_25_C_kJ_per_mol": {"ωB97M-V": -66.2, "PBE0-D3(BJ)": -63.7, "r²SCAN-D4": -72.5, "LC-ωPBE-D3(BJ)": -68.3, "ωB97M-V in C-PCM": -66.2}, "energy_without_thermal_terms_by_ωB97M-V_kJ_per_mol": -111.0, "centre": "Si3", "centre's_charge": 1.95, "centre's_neighbours": [{"atoms": "Si3–H8", "group": "H₂, which leaves", "length_ang": 3.524, "bond_order": 0, "charge": 0.0}, {"atoms": "Si3–O2", "group": "O(Si)", "length_ang": 1.606, "bond_order": 0.76, "charge": -1.01, "hydrogen_bonds_accepted": 0}, {"atoms": "Si3–O4", "group": "O(Si)", "length_ang": 1.606, "bond_order": 0.75, "charge": -1.01, "hydrogen_bonds_accepted": 0}, {"atoms": "Si3–O6", "group": "O(Si)", "length_ang": 1.611, "bond_order": 0.75, "charge": -1.01, "hydrogen_bonds_accepted": 0}, {"atoms": "Si3–O13", "group": "O(P)", "length_ang": 1.651, "bond_order": 0.66, "charge": -0.97, "hydrogen_bonds_accepted": 0}]}], "barrier": {"at_25_C_kJ_per_mol": {"ωB97M-V": 113.4, "PBE0-D3(BJ)": 97.8, "r²SCAN-D4": 87.0, "LC-ωPBE-D3(BJ)": 106.2, "ωB97M-V in C-PCM": 115.7}, "range_over_the_methods_kJ_per_mol": 28.7, "that_range_as_percent_of_ωB97M-V's_barrier": 25, "by_ωB97M-V_it_runs": "from the separate reactants to saddle 2", "its_parts_by_ωB97M-V_kJ_per_mol": {"energy_in_a_vacuum": -43.4, "the_continuum": 87.3, "zero_point_energy": 1.3, "thermal_enthalpy": -6.5, "minus_T_times_entropy": 74.7}, "the_same_rise_by_the_structures'_B3LYP-D4_kJ_per_mol": 112.1}, "rates": [{"celsius": 25, "barrier_by_ωB97M-V_kJ_per_mol": 113.4, "log10_of_the_rate_per_second_with_1_mol_per_L_of_etchant": {"ωB97M-V": -7.1, "PBE0-D3(BJ)": -4.3, "r²SCAN-D4": -2.4, "LC-ωPBE-D3(BJ)": -5.8, "ωB97M-V in C-PCM": -7.5}, "log10_of_the_dilute_rate_constant_from_the_separate_reactants_by_ωB97M-V_L_per_mol_s": -7.1}, {"celsius": 80, "barrier_by_ωB97M-V_kJ_per_mol": 126.5, "log10_of_the_rate_per_second_with_1_mol_per_L_of_etchant": {"ωB97M-V": -5.8, "PBE0-D3(BJ)": -3.5, "r²SCAN-D4": -1.9, "LC-ωPBE-D3(BJ)": -4.8, "ωB97M-V in C-PCM": -6.2}}, {"celsius": 160, "barrier_by_ωB97M-V_kJ_per_mol": 145.5, "log10_of_the_rate_per_second_with_1_mol_per_L_of_etchant": {"ωB97M-V": -4.6, "PBE0-D3(BJ)": -2.7, "r²SCAN-D4": -1.4, "LC-ωPBE-D3(BJ)": -3.7, "ωB97M-V in C-PCM": -4.9}}], "net_reaction": {"about": "That bond's reaction with the neutral reagent, between separate molecules in the continuum with no explicit water, each at 1 mol/L but for water, which is pure. Against eight measured equilibria, ωB97M-V's net reactions are 28 kJ/mol (109%) too favourable for the four in which HF replaces a borate's OH, and 6 (47%) off on average for the rest.", "smiles": "O=P(O)(O)O + [SiH3]O[SiH](O[SiH3])O[SiH3] >> O=P(O)(O)O[Si](O[SiH3])(O[SiH3])O[SiH3] + [H][H]", "free_energy_at_25_C_kJ_per_mol": {"ωB97M-V": -78.5, "PBE0-D3(BJ)": -71.7, "r²SCAN-D4": -82.9, "LC-ωPBE-D3(BJ)": -79.1, "CCSD(T)": -77.9, "ωB97M-V in C-PCM": -82.4}, "energy_without_thermal_terms_by_ωB97M-V_kJ_per_mol": -93.8}, "other_saddles_or_held_points": {"about": "These are the structures' own B3LYP-D4 energies, with no thermal terms, above the reactants' complex. None is on the paths above.", "list": [{"between": ["the reactants' complex", "the products' complex"], "is_a_saddle": true, "energy_kJ_per_mol": 98.5, "changing_bonds_ang": ["Si–H 1.68", "H–H 0.98", "O–H 1.55", "O–H 1.25", "O–H 1.02"]}]}, "starts_in_the_search": 9457, "series": ["Si–H, with SiH₃ or OSiH₃ on the centre, in which what changes is the number of OSiH₃ groups on the centre", "Si(OSiH₃)₃–H with each etchant"], "structures_ang": {"the separate cluster": ["Si 1.276 -0.475 -2.249", "O 0.045 0.480 -1.705", "Si -1.075 0.769 -0.561", "O -0.399 1.595 0.669", "Si 0.950 1.862 1.581", "O -1.669 -0.642 -0.009", "Si -1.509 -1.902 1.044", "H 1.302 -1.741 -1.478", "H 2.558 0.246 -2.074", "H 1.051 -0.760 -3.684", "H -2.163 1.560 -1.137", "H 2.108 1.162 0.973", "H 0.714 1.347 2.949", "H 1.207 3.319 1.628", "H -1.102 -3.111 0.291", "H -2.815 -2.134 1.702", "H -0.480 -1.574 2.061"], "the reactants' complex": ["Si -0.026 1.047 2.691", "O 0.710 0.050 1.575", "Si 2.106 -0.037 0.719", "O 1.942 -1.287 -0.337", "Si 2.182 -2.944 -0.339", "O 2.377 1.319 -0.101", "Si 2.049 2.720 -0.908", "H 3.227 -0.307 1.626", "O -0.541 0.978 -1.288", "P -0.674 -0.035 -2.472", "O 0.820 -0.495 -2.723", "O -1.493 -1.273 -1.940", "O -1.260 0.472 -3.731", "O -1.246 -1.788 0.624", "O -2.640 1.807 -0.102", "O -3.583 -0.395 1.137", "H 0.866 1.198 3.865", "H -0.280 2.367 2.076", "H -1.292 0.395 3.081", "H 1.541 -3.456 -1.567", "H 1.554 -3.525 0.869", "H 3.635 -3.221 -0.346", "H 1.856 2.444 -2.347", "H 0.862 3.384 -0.330", "H 3.232 3.596 -0.734", "H -1.406 1.306 -0.836", "H 1.298 -0.777 -1.906", "H -1.353 -1.519 -0.973", "H -0.522 -1.247 1.002", "H -1.102 -2.694 0.937", "H -3.048 1.031 0.369", "H -3.311 2.113 -0.731", "H -3.689 -0.260 2.091", "H -2.788 -0.970 1.048"], "saddle 1": ["Si -3.165 0.956 -2.481", "O -2.247 0.832 -1.135", "Si -0.642 0.386 -0.672", "O -1.155 -0.609 0.572", "Si -2.703 -1.112 0.922", "O -0.220 1.944 -0.205", "Si -1.225 3.265 -0.028", "H -0.262 -0.154 -1.985", "O 2.636 0.072 1.854", "P 2.470 0.435 0.339", "O 3.728 -0.007 -0.387", "O 2.380 2.003 0.195", "O 1.175 -0.173 -0.187", "O 0.372 -0.558 2.887", "O 1.516 -2.947 -0.420", "O 4.052 -2.381 -0.677", "H -2.360 1.429 -3.638", "H -4.256 1.928 -2.225", "H -3.768 -0.355 -2.836", "H -2.549 -2.098 2.019", "H -3.549 0.006 1.398", "H -3.330 -1.773 -0.243", "H -2.313 2.981 0.933", "H -1.781 3.702 -1.327", "H -0.353 4.335 0.513", "H 1.759 -0.171 2.327", "H 3.107 -2.734 -0.554", "H 1.422 2.249 0.060", "H -0.166 -0.642 2.065", "H 0.383 -1.444 3.281", "H 1.242 -2.011 -0.296", "H 1.273 -3.396 0.405", "H 3.938 -1.207 -0.516", "H 4.589 -2.752 0.044"], "intermediate 1": ["Si -3.458 0.806 -2.402", "O -2.391 0.931 -1.171", "Si -0.756 0.497 -0.793", "O -1.200 -0.477 0.499", "Si -2.745 -0.773 1.056", "O -0.342 2.078 -0.385", "Si -1.355 3.398 -0.239", "H -0.469 -0.084 -2.113", "O 2.440 0.203 1.692", "P 2.313 0.612 0.191", "O 3.627 0.237 -0.525", "O 2.244 2.175 0.096", "O 1.079 -0.001 -0.430", "O 0.687 -1.605 2.119", "O 2.316 -3.433 0.792", "O 4.477 -2.072 -0.054", "H -3.220 -0.431 -3.192", "H -3.353 1.972 -3.318", "H -4.832 0.764 -1.844", "H -2.562 -1.710 2.190", "H -3.398 0.459 1.548", "H -3.581 -1.426 0.024", "H -2.410 3.158 0.768", "H -1.948 3.779 -1.538", "H -0.472 4.493 0.230", "H 1.760 -0.506 1.985", "H 4.808 -2.506 -0.857", "H 1.290 2.424 -0.070", "H 0.299 -1.756 2.995", "H -0.034 -1.247 1.541", "H 1.804 -3.788 0.049", "H 1.696 -2.832 1.265", "H 4.002 -0.733 -0.344", "H 3.683 -2.606 0.236"], "saddle 2": ["Si -2.580 1.075 -1.145", "O -1.226 0.104 -1.075", "Si -0.436 -0.547 0.238", "O -1.111 -1.764 1.117", "Si -1.185 -3.413 1.034", "O -0.870 0.708 1.312", "Si -1.525 0.692 2.826", "H -0.015 -1.793 -0.919", "O 1.211 -0.247 0.422", "P 2.567 -0.759 -0.194", "O 3.393 0.382 -0.681", "O 3.371 -1.434 0.997", "O 2.171 -1.830 -1.224", "O 0.467 2.996 0.474", "O 0.474 0.931 -3.126", "O 1.931 2.322 -1.526", "H -3.104 0.951 -2.524", "H -3.593 0.603 -0.175", "H -2.232 2.486 -0.872", "H 0.181 -3.989 1.039", "H -1.897 -3.842 -0.194", "H -1.928 -3.867 2.230", "H -0.694 -0.101 3.764", "H -2.902 0.144 2.810", "H -1.567 2.101 3.285", "H 0.964 -1.899 -1.141", "H 1.016 0.231 -3.523", "H 2.978 -2.252 1.349", "H 1.340 2.596 -0.728", "H -0.011 2.210 0.831", "H 1.028 3.307 1.201", "H -0.130 0.470 -2.503", "H 2.576 1.608 -1.180", "H 1.338 1.820 -2.198"], "the products' complex": ["Si -2.172 2.420 -0.246", "O -1.231 1.300 -1.009", "Si -0.025 0.240 -1.031", "O 1.377 0.981 -0.776", "Si 3.007 1.089 -1.000", "O -0.005 -0.552 -2.435", "Si -0.704 -1.819 -3.236", "H 2.454 -2.244 -1.351", "O -0.993 0.512 2.093", "P -0.700 -0.879 1.659", "O -1.889 -1.885 1.761", "O 0.423 -1.606 2.456", "O -0.266 -0.903 0.136", "O 2.476 -0.156 2.903", "O 1.145 2.170 2.486", "O -3.763 -1.460 0.035", "H -3.296 1.742 0.438", "H -2.708 3.315 -1.298", "H -1.370 3.210 0.713", "H 3.700 0.359 0.086", "H 3.371 2.523 -0.955", "H 3.371 0.509 -2.313", "H -0.740 -1.479 -4.675", "H 0.104 -3.040 -3.018", "H -2.080 -2.027 -2.722", "H -4.071 -0.541 0.099", "H -2.644 -1.720 1.094", "H 1.271 -1.043 2.636", "H 2.406 -2.238 -0.592", "H 3.164 -0.306 2.235", "H 1.335 2.647 1.665", "H 2.126 0.757 2.723", "H -3.394 -1.537 -0.861", "H 0.319 1.661 2.300"]}, "run_times": ["search by a learned potential (OrbMol-v2) plus a model of solvation (34 atoms): 1,104 s on 32 vCPUs (AMD EPYC).", "convergence of saddles, with the descents to their ends, by B3LYP-D4 in C-PCM water, in PySCF, 3 runs (34 atoms): 1,283 to 1,504 s each on 16 vCPUs (AMD EPYC).", "relaxation of the lowest candidates by B3LYP-D4 in C-PCM water, in PySCF, 4 runs (34 atoms): 563 to 1,313 s each on 16 vCPUs (AMD EPYC, Intel Xeon).", "vibrations by B3LYP-D4 in C-PCM water, in PySCF, 6 runs (34 atoms): 1,147 to 1,564 s each on 32 vCPUs (AMD EPYC, Intel Xeon).", "def2-TZVPD single points in PySCF, in four functionals in SMD water, and in ωB97M-V also in C-PCM and a vacuum, 7 runs (34 atoms): 1,093 to 1,928 s each on 8 vCPUs (AMD EPYC, Intel Xeon).", "search by a learned potential (OrbMol-v2) plus a model of solvation, 4 runs (17 to 23 atoms): 221 to 487 s each on 16 vCPUs (AMD EPYC, Intel Xeon).", "relaxation of the lowest candidates by B3LYP-D4 in C-PCM water, in PySCF, 2 runs (17 to 23 atoms): 175 to 603 s each on 8 vCPUs (AMD EPYC).", "vibrations by B3LYP-D4 in C-PCM water, in PySCF, 4 runs (17 to 23 atoms): 191 to 815 s each on 16 vCPUs (AMD EPYC).", "relaxation of the lowest candidates by B3LYP-D4 in C-PCM water, in PySCF, 4 runs (2 to 17 atoms): 12 to 276 s each on 4 vCPUs (AMD EPYC, Intel Xeon).", "def2-TZVPD single points in PySCF, in four functionals in SMD water, and in ωB97M-V also in C-PCM and a vacuum, 6 runs (2 to 23 atoms): 5 to 795 s each on 4 vCPUs (AMD EPYC, Intel Xeon).", "search by a learned potential (OrbMol-v2) plus a model of solvation, 2 runs (2 to 8 atoms): 13 to 161 s each on 4 vCPUs (AMD EPYC).", "vibrations by B3LYP-D4 in C-PCM water, in PySCF, 2 runs (2 to 8 atoms): 4 to 79 s each on 4 vCPUs (AMD EPYC)."]}